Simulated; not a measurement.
{"defect": "a dangling bond on Si, backed by two C and one N", "passivant": "S", "place": "0.7 Å into the 4H-SiC from interface 2, 4H-SiC(11-20) under nitrided SiO₂", "stack": "nitrided SiO₂ on 4H-SiC(11-20)", "series": ["one dangling bond's passivants (at H164, a dangling bond on Si, backed by two C and one N) in a stack of nitrided SiO₂ on 4H-SiC(11-20), by the passivant"], "model": "The clean cell has 251 atoms and is 10.7 × 10.1 Å in the plane. It repeats 15 Å of 4H-SiC and 12 Å of amorphous SiO₂, with no vacuum. In the plane the 4H-SiC has r²SCAN's lattice constant (a = 3.078 Å). The film is one small, fully bonded network of about 2.3 g/cm³, which stands in for the glass. Each face has seven Si–O and one C–Si bonds to the film, with six threefold N atoms in place of C. The cell is one of 48 networks that were annealed by switching bonds under a model of springs, with four H atoms on chosen sorts of site. The learned potential PET-MAD relaxed the lowest, and r²SCAN chose among eight for a low energy, a clean gap, a small field in the channel and a usual density. The cell was aged until 47 anneals and pushes with PET-MAD proposed nothing that r²SCAN put 0.01 eV lower. r²SCAN then relaxed its atoms and its period. A real interface has many local structures, and this is only one.", "method": "Plane-wave PAW DFT in our DFT code, with waves that fade out about a cutoff of 510 eV and end at 561, the one k-point (¼, ¼, ¼) and 0.01 eV of Gaussian smearing. The meta-GGA r²SCAN and the screened hybrid HSE06 each relaxed all the atoms, at a fixed lattice. The learned potential PET-MAD, which knows no charge, relaxed 12 starts of the bare defect and 40 with the passivant, and proposed their forms. Rough neutral single points, and then the relaxed states' orbitals, suggested which charges could be stable with the Fermi level between about -1.6 and 4.7 eV on HSE06's scale below. No charge past ±4 was tried, nor past ±2 in a cell that differs from the clean one only by an O atom or an added H. r²SCAN relaxed the likeliest forms, and any that were built by rule, with the charge +1, 0 or −1 when bare and +3, +2, +1, 0 or −1 with the passivant. In each charge that the passivated one held, it also relaxed any new form among the lowest two that another learned potential found from those forms and 32 or more distortions. For the passivated defect that search had two rounds, whose starts and forms are counted together, repeats included. The second had more and other distortions, and handed up to twice as many forms to r²SCAN. HSE06 relaxed the lowest of them, and further starts. Each charge's lowest state was then solved again with a free spin and a search for lower electronic states. A charge counts only if it stays at the defect, and its periodic images are removed by this study's own solution of Komsa and Pasquarello's model for layered dielectrics. The single points are only of the charges that HSE06 holds. So small a cell can't show a shallow level. A layer's band edges are calculated apart, in the same functional on a k-mesh, and lined up by the potential at its inner atoms. They are the bulk material's, and lack a thin layer's confinement, though a monolayer's are those of the lone sheet. A crystal's have r²SCAN's shift from spin–orbit coupling, which nothing else has, and a glass's lie in the tails of its bands. No energy has vibrations or temperature.", "known_errors": "Against 10 measured activation energies of H₂'s reaction with dangling bonds and of the H's loss, with zero-point terms, HSE06 was 0.35 eV off on average (16% of their size). That missed our marks, but beat predicting no change between like cases. The others' mean misses were: HISS 0.36 eV (17%), r²SCAN 0.39 eV (18%). At the Si and Ge of a channel, its barriers counted from H₂ in the gas were on average 0.33 eV too low (21%), and its energies to free an H atom 0.48 eV too high (18%). Some of the measured barriers count from H₂ dissolved in the oxide, which could move that first error by 0.1 eV (6%) either way. Those are all in Si, SiGe, SiC or SiO₂, and no other material's, passivant's or step's energy was checked. r²SCAN's anharmonic X–H stretches were on average 2.6% from 12 measured ones, some of them on free surfaces. That failed our check, as it did no better between like cases than predicting no change. Against 10 measured levels of dangling bonds at Si and SiC under SiO₂, HSE06 was 0.58 eV off on average (28% of the gap). That failed our check, as it did no better between like cases than predicting no change. On Si its +1/0 levels were on average 0.31 eV too low (28%), and its 0/−1 levels 0.13 eV too high (12%). On SiC those of a C adatom over a second-layer C, which may not be the measured centre, were 2.01 eV too high (62%). On the hollow site, which was tried afterwards, its +1/0 level was 0.43 eV too low (13%), and its 0/−1 level 0.92 eV too high (28%). Against 46 measured levels of main-group defects in bulk crystals, placed in the middle of such stacks' channels, HSE06 gave a value for 43, and was 0.13 eV off on average (7% of the gap). That missed our marks, but beat predicting no change between like cases. Against 24 measured levels of transition metals placed likewise, HSE06 was 0.18 eV off on average (13% of the gap). That passed our check. Against 9 measured levels in insulators, which are less surely assigned, HSE06 gave a value for 7, and was 0.54 eV off on average (8% of the insulator's calculated gap), mostly too low. That missed our marks, but beat predicting no change between like cases. Against 36 measured valence offsets at insulators, HSE06 was 0.73 eV off on average (36% of their size), mostly too low. That missed our marks, but beat predicting no change between like cases. HSE06's isotropic hyperfine couplings were a median of 22% from 9 measured ones. That missed our marks, but beat predicting no change between like cases. A 4×4 k-mesh moved r²SCAN's formation energies of seven defects by up to 0.03 eV (about 1%) in a stack on Si that is 12 Å wide, and a Si vacancy's by 0.18 eV (about 5%) in one of 11 Å. The search for forms had one round unless the method says two, and it can miss a lower one, above all in a glass. After one round, a harder search put some charge over 0.1 eV lower in r²SCAN in 18 of 70 random defects, by 0.55 eV on average (19% of those formation energies) and up to 1.3. After two, a third round did so in 8 of 50 others, by 0.47 eV on average (23% of those formation energies) and up to 1.0. A state with fewer than two unpaired electrons had our DFT code's light search for lower electronic states, and its standard one lowered none of 180 such states. In 139 defects, VASP's r²SCAN levels on the same structures differed by 0.02 eV on average (0.8% of the first layer's HSE06 gap). In 73 cases drawn at random, a wider search from another seed found a passivated form over 0.1 eV lower in r²SCAN for 21, by up to 3.44 eV (74% of its binding energy). In 69 cases, VASP's r²SCAN binding energy on the same structures differed by 0.03 eV on average (0.5%).", "notes": ["The stack was built round an H atom at this site, so a larger passivant may have less room than one that was there as the insulator grew.", "In each charge the search preferred forms in which the passivant stays as a cap on that atom. One with other bonds can be lower.", "With the passivant: The defect may have further levels in its own layer's wider gap, since a charge whose orbital lies in the bands of 4H-SiC can't be kept on it here.", "With the passivant: At a level outside the gap of 4H-SiC, one of the two charges would in time give its carrier to those bands. It stays at the defect here, since this thin cell's gap is wider or its own atoms hold it."], "conventions": "Edges, levels and orbitals count from each functional's own valence edge of 4H-SiC, where that layer comes nearest to the bare defect. A built-in field makes that edge vary with depth, which moves any energy that changes the charge. A binding energy is what it takes to remove the passivant, and a reaction energy is negative where passivation gives energy off. A solid element has its r²SCAN structure, a dense k-mesh, and no spin unless it's Cr, Mn, Fe, Co or Ni. An energy at an edge or at mid-gap has the Fermi level there in 4H-SiC, and each defect in its lowest held charge. Atoms keep their numbers in the clean stack, added ones follow those, and z runs across the layers. Each near atom is at its periodic image nearest the defect, so a bond may cross the cell's edge. An IAO charge is an atom's charge in our DFT code's intrinsic atomic orbitals.", "band_edges_eV": {"HSE06": {"4H-SiC": {"valence": 0.0, "conduction": 3.13}, "amorphous SiO₂": {"valence": -2.6, "conduction": 4.88}}, "HISS": {"4H-SiC": {"valence": 0.0, "conduction": 3.67}, "amorphous SiO₂": {"valence": -2.97, "conduction": 5.57}}, "TASK": {"4H-SiC": {"valence": 0.0, "conduction": 2.96}, "amorphous SiO₂": {"valence": -2.42, "conduction": 6.07}}, "r²SCAN": {"4H-SiC": {"valence": 0.0, "conduction": 2.6}, "amorphous SiO₂": {"valence": -2.16, "conduction": 4.2}}, "G₀W₀ from HSE06, in the bulk crystal, on HSE06's scale, with no like correction to the defect's levels": {"known_error": "G₀W₀'s edges aren't shown to be better than the hybrids'. It has no vertex terms or vibrations, its gap of Si is 1.41 eV, or 26% over the 1.12 measured at room temperature, and a start from r²SCAN made seven crystals' gaps 6 to 15% narrower.", "4H-SiC": {"valence": -0.68, "conduction": 3.01}}}, "binding_energy_eV": {"against a free S atom": {"with both in charge +1": {"HSE06": 1.16, "HISS": 1.08, "r²SCAN": 1.87}, "with both in charge 0": {"HSE06": 2.81, "HISS": 2.86, "r²SCAN": 3.04}, "with both in charge −1": {"HSE06": 4.12, "HISS": 4.27, "r²SCAN": 4.38}, "at the valence edge": {"HSE06": 1.41, "HISS": 1.2, "r²SCAN": 2.11}, "at mid-gap": {"HSE06": 2.92, "HISS": 2.88, "r²SCAN": 3.31}, "at the conduction edge": {"HSE06": 4.12, "HISS": 4.27, "r²SCAN": 4.38}}}, "reaction_energy_at_mid-gap_eV": {"exchanging atoms with orthorhombic S₈": {"HSE06": -0.07, "HISS": -0.19, "r²SCAN": -0.36}, "from H₂S, giving off H₂": {"HSE06": 0.35, "HISS": 0.31, "r²SCAN": -0.08}}, "effect on the gap of 4H-SiC": {"bare, it has a deep level in the gap; with the passivant, it has a deep level in the gap": ["HSE06", "HISS", "TASK", "r²SCAN"]}, "lowest_held_charges_as_the_Fermi_level_rises_through_that_gap": {"bare": {"HSE06": ["+1", "0", "−1"], "HISS": ["+1", "0", "−1"], "TASK": ["+1", "0", "−1"], "r²SCAN": ["+1", "0", "−1"]}, "passivated": {"HSE06": ["0", "−1"], "HISS": ["0", "−1"], "TASK": ["0", "−1"], "r²SCAN": ["0", "−1"]}}, "charge_transition_levels_eV": {"bare": {"+1/0": {"HSE06": 1.41, "HISS": 1.66, "TASK": 1.07, "r²SCAN": 0.93}, "0/−1": {"HSE06": 2.77, "HISS": 3.23, "TASK": 2.63, "r²SCAN": 2.37}}, "passivated": {"+1/0": {"HSE06": -0.24, "HISS": -0.13, "TASK": -0.55, "r²SCAN": -0.25}, "0/−1": {"HSE06": 1.46, "HISS": 1.82, "TASK": 0.89, "r²SCAN": 1.04}}}, "agreement_of_the_functionals": {"spread_of_the_binding_energy_at_mid-gap": "0.43 eV, or 15% of HSE06's binding energy", "all_give_the_reaction_with_the_elements_one_sign": true}, "bare_at_mid-gap_in_HSE06": [{"charge": "0", "net_spin_moment_mu_B": 1, "atoms": [{"atom": "Si1", "bonds_angstrom": {"N2": 1.78, "C20": 1.91, "C8": 1.935}, "bond_angles_degrees": [106.2, 108.5, 115.8], "iao_charge": 0.86, "iao_charge_in_the_clean_stack": 1.02}], "largest_move_of_a_host_atom_angstrom": {"within 5 Å": 0.01, "beyond": 0.01}, "hirshfeld_spins": {"Si1": 0.6}, "hyperfine_couplings_MHz": [{"atom": "Si1", "isotope": "Si-29", "isotropic": -722.8, "principal_values": [-861.8, -653.7, -652.9]}, {"atom": "C20", "isotope": "C-13", "isotropic": 35.4, "principal_values": [29.4, 29.8, 47.1]}, {"atom": "C8", "isotope": "C-13", "isotropic": 34.1, "principal_values": [28.0, 28.3, 46.1]}, {"atom": "Si21", "isotope": "Si-29", "isotropic": -26.0, "principal_values": [-31.3, -23.6, -23.0]}], "localised_orbitals": [{"eV": 0.82, "spin": "up", "filling": 1.0, "share_on_the_near_atoms": 0.86, "largest_shares": {"Si1": 0.5, "C20": 0.09, "C8": 0.08}}, {"eV": 3.35, "spin": "down", "filling": 0.0, "share_on_the_near_atoms": 0.79, "largest_shares": {"Si1": 0.46}}], "included_correction_for_periodic_images_eV": 0.0}], "passivated_in_HSE06": [{"charge": "+1", "net_spin_moment_mu_B": 2, "atoms": [{"atom": "S252", "bonds_angstrom": {"Si1": 2.185}, "iao_charge": 0.26}, {"atom": "Si1", "bonds_angstrom": {"N2": 1.746, "C20": 1.87, "C8": 1.9, "S252": 2.185}, "bond_angles_degrees": [99.6, 101.5, 109.9, 111.5, 113.9, 118.6], "iao_charge": 1.1, "iao_charge_in_the_clean_stack": 1.02}], "new_bonds_angstrom": {"Si1–S252": 2.19}, "largest_move_of_a_host_atom_angstrom": {"within 5 Å": 0.13, "beyond": 0.06}, "hirshfeld_spins": {"S252": 1.37}, "hyperfine_couplings_MHz": [{"atom": "S252", "isotope": "S-33", "isotropic": 12.5, "principal_values": [-67.7, 46.0, 59.1]}, {"atom": "O210", "isotope": "O-17", "isotropic": -19.3, "principal_values": [-33.4, -12.4, -11.9]}, {"atom": "O229", "isotope": "O-17", "isotropic": -13.9, "principal_values": [-22.5, -9.7, -9.6]}, {"atom": "O207", "isotope": "O-17", "isotropic": -11.3, "principal_values": [-21.1, -6.4, -6.4]}], "localised_orbitals": [{"eV": -0.04, "spin": "down", "filling": 0.0, "share_on_the_near_atoms": 0.91, "largest_shares": {"S252": 0.61}}, {"eV": 0.18, "spin": "down", "filling": 0.0, "share_on_the_near_atoms": 0.94, "largest_shares": {"S252": 0.68}}], "included_correction_for_periodic_images_eV": 0.09}, {"charge": "0", "net_spin_moment_mu_B": 1, "atoms": [{"atom": "S252", "bonds_angstrom": {"Si1": 2.076}, "iao_charge": -0.17}, {"atom": "Si1", "bonds_angstrom": {"N2": 1.77, "C20": 1.899, "C8": 1.925, "S252": 2.076}, "bond_angles_degrees": [103.4, 105.0, 107.7, 109.3, 114.2, 116.3], "iao_charge": 1.07, "iao_charge_in_the_clean_stack": 1.02}], "new_bonds_angstrom": {"Si1–S252": 2.08}, "largest_move_of_a_host_atom_angstrom": {"within 5 Å": 0.22, "beyond": 0.11}, "hirshfeld_spins": {"S252": 0.74}, "hyperfine_couplings_MHz": [{"atom": "S252", "isotope": "S-33", "isotropic": 17.1, "principal_values": [-64.5, -63.7, 179.7]}, {"atom": "O229", "isotope": "O-17", "isotropic": -32.7, "principal_values": [-46.6, -25.8, -25.7]}, {"atom": "C20", "isotope": "C-13", "isotropic": 18.0, "principal_values": [13.8, 14.0, 26.3]}, {"atom": "Si1", "isotope": "Si-29", "isotropic": 25.0, "principal_values": [24.1, 25.3, 25.7]}], "localised_orbitals": [{"eV": -0.29, "spin": "down", "filling": 1.0, "share_on_the_near_atoms": 0.69, "largest_shares": {"S252": 0.47}}, {"eV": 1.65, "spin": "down", "filling": 0.0, "share_on_the_near_atoms": 0.95, "largest_shares": {"S252": 0.69}}], "included_correction_for_periodic_images_eV": 0.0}, {"charge": "−1", "net_spin_moment_mu_B": 0, "atoms": [{"atom": "S252", "bonds_angstrom": {"Si1": 1.984}, "iao_charge": -0.67}, {"atom": "Si1", "bonds_angstrom": {"N2": 1.804, "C20": 1.939, "C8": 1.967, "S252": 1.984}, "bond_angles_degrees": [104.6, 105.5, 106.7, 108.9, 112.8, 117.6], "iao_charge": 1.03, "iao_charge_in_the_clean_stack": 1.02}], "new_bonds_angstrom": {"Si1–S252": 1.98}, "largest_move_of_a_host_atom_angstrom": {"within 5 Å": 0.29, "beyond": 0.14}, "localised_orbitals": [{"eV": 1.2, "spin": "both", "filling": 1.0, "share_on_the_near_atoms": 0.93, "largest_shares": {"S252": 0.69}}, {"eV": 1.35, "spin": "both", "filling": 1.0, "share_on_the_near_atoms": 0.91, "largest_shares": {"S252": 0.67}}], "included_correction_for_periodic_images_eV": 0.13, "near_atoms_angstrom": {"Si1": [0.55, 0.18, 0.73], "S252": [-0.61, -0.15, -0.85], "N2": [0.53, 1.96, 1.01], "C20": [-0.3, -0.57, 2.3], "C8": [2.37, -0.57, 0.7], "Si11": [-1.06, 2.68, 0.8], "Si29": [-2.09, 0.06, 2.28], "O210": [-1.78, 2.59, -0.65], "O245": [1.29, -1.69, -2.56], "Si19": [-0.28, -2.45, 2.3], "N16": [-3.2, -0.6, 1.08], "O229": [0.85, 0.87, -3.22], "O207": [-2.21, -2.62, -0.48], "Si7": [2.26, -2.52, 0.73], "Si17": [1.47, 2.57, 2.34], "Si33": [0.56, 0.05, 3.86], "Si179": [-2.35, -2.37, -2.06], "Si21": [3.22, 0.04, 2.33], "O197": [-2.8, -0.95, -2.69]}}], "higher_forms_with_the_passivant": {"charge +1": {"r²SCAN": [{"eV_higher": 0.36, "net_spin_moment_mu_B": 0, "new_bonds_angstrom": {"Si1–S252": 2.06}}, {"eV_higher": 0.7, "net_spin_moment_mu_B": 0, "new_bonds_angstrom": {"Si1–S252": 2.23, "O207–S252": 1.83}}]}, "charge 0": {"r²SCAN": [{"eV_higher": 1.1, "net_spin_moment_mu_B": 1, "new_bonds_angstrom": {"Si1–S252": 2.06, "Si29–S252": 2.24}, "broken_bonds_angstrom": {"Si29–C48": 3.01}}]}}, "charges_tried_and_not_held_with_the_passivant": {"HSE06": {"+2": "a hole lay in the stack's own filled states, wholly or in part"}, "r²SCAN": {"+3": "a hole lay in the stack's own filled states, wholly or in part", "+2": "a hole lay in the stack's own filled states, wholly or in part"}}, "run_times": ["r²SCAN relaxation in our DFT code, 5 runs (250 to 251 atoms): 35 to 96 s each on 16 vCPUs (AMD EPYC).", "search of the defect's forms with the learned potential PET-MAD, 3 runs (250 to 251 atoms): 278 to 326 s each on 16 vCPUs (AMD EPYC, Intel Xeon).", "r²SCAN single point with a search for lower states in our DFT code, 4 runs (250 to 251 atoms): 76 to 328 s each on 16 vCPUs (AMD EPYC, Intel Xeon).", "r²SCAN rough single points on the proposed forms in our DFT code, 3 runs (250 to 251 atoms): 67 to 78 s each on 16 vCPUs (Intel Xeon, Intel Xeon 6975P-C).", "HSE06 relaxation in our DFT code (251 atoms): 246 s on 16 vCPUs (AMD EPYC).", "HSE06 single point with a search for lower states in our DFT code, 4 runs (250 to 251 atoms): 25 to 39 s each on one H200.", "HSE06 relaxation in our DFT code, 3 runs (250 atoms): 13 to 22 s each on one H200.", "HISS single point with a search for lower states in our DFT code, 4 runs (250 to 251 atoms): 39 to 83 s each on one H200.", "TASK single point with a search for lower states in our DFT code, 4 runs (250 to 251 atoms): 71 to 154 s each on 16 vCPUs (AMD EPYC).", "r²SCAN relaxation in our DFT code, 19 runs (251 atoms): 10 to 23 s each on one H100.", "relaxations with a learned potential, and not DFT, 6 runs (251 atoms): 3 to 12 s each on one shared H100.", "r²SCAN single point with a search for lower states in our DFT code, 3 runs (251 atoms): 12 to 30 s each on one H100.", "HSE06 relaxation in our DFT code, 4 runs (251 atoms): 14 to 36 s each on one H100.", "HSE06 single point with a search for lower states in our DFT code, 3 runs (251 atoms): 29 to 81 s each on one H100.", "HISS single point with a search for lower states in our DFT code, 3 runs (251 atoms): 44 to 108 s each on one H100.", "TASK single point with a search for lower states in our DFT code, 3 runs (251 atoms): 11 to 23 s each on one H100."]}